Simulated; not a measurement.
{"formula": "Ti4Ga5Al", "space_group": "P4/m", "property": "Bader charges", "method": {"name": "r²SCAN, with Bader's analysis of the density", "program": "our DFT code", "known_error": "In our tests on over 100 crystals, our DFT code's and VASP's mean charges of an element differed by 0.01 e in the median, and by about 0.3 e at most, in perchlorates, where our DFT code's match a calculation with all the electrons."}, "notes": ["A Bader charge is not an oxidation state: in a salt it's usually smaller, and in an alloy it also counts how the atoms share the space.", "Our own script averages the atoms' charges, and gives any maximum of the density on a bond between two like atoms of a non-metal or metalloid to those atoms.", "Electrons between the atoms, as in an electride, count as an atom's unless the density has a maximum there."], "values": {"mean_charges_e": {"Ti": 0.99, "Ga": -0.85, "Al": 0.3}, "mean_basin_volumes_Å3": {"Ti": 11.8, "Ga": 18.6, "Al": 13.8}}, "structure": {"cell": {"a": 6.244, "c": 3.957}, "sites": [["Ti", "4j", 0.1223, 0.3025, 0], ["Ga", "1b", 0, 0, 0.5], ["Ga", "4k", 0.1872, 0.6022, 0.5], ["Al", "1c", 0.5, 0.5, 0]], "relaxed_in": "r²SCAN", "starting_structure": "a calculated one from the Open Quantum Materials Database"}, "ground_state": {"method": "r²SCAN", "program": "our DFT code", "energy_above_hull_meV_per_atom": 8, "magnetic_order": "none"}, "notes_on_the_results": {"notes": ["The remaining notes are on the crystal's structure and ground state.", "The crystal lies 8 meV per atom above another structure of this formula, one from OQMD in space group P4/m too but with its atoms arranged differently."]}, "run_times": {"this_property": ["Our DFT code, r²SCAN single point with Bader charges (10 atoms, 576 k-points): 29 s on 4 vCPUs (AMD EPYC)."]}}